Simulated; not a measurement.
{"formula": "Sc4C", "space_group": "P-3m1", "property": "surface energy and work function", "of": {"face": "(1 0 -1 1)", "termination": "Sc, with Sc at 0.45 Å and C at 1.22 Å beneath it as cut"}, "method": {"name": "r²SCAN on a slab", "program": "dft", "known_error": "In our r²SCAN tests on four faces of Fe and Ni, work functions were 0.25 to 1.0 eV too low, and Fe's mean surface energy matched measurement; other magnets' are untested."}, "notes": ["The slab was started in the crystal's magnetic order, and no other was tried at the face.", "The surface stress is rough: in our test on one face of a metal, it went from 0.8 to 1.9 N/m with the mesh and the thickness.", "The moments are sizes, for each element's outermost atoms, however deep those lie. Each is within a sphere whose radius is about 0.4 of its atom's shortest bond, so a change in that bond at the face changes the value by that alone.", "The cut breaks 34.1 Sc–Sc (3.11 to 3.28 Å) and 5.2 Sc–C (2.26 Å) bonds per nm², for the two new faces together.", "The slab is bare and stoichiometric. A learned potential (PET-OMat) chose its cut and starting positions, from which r²SCAN relaxed it, with its middle held. A reconstruction may have been missed, and no other thickness was tried.", "The remaining notes are on the crystal's structure and ground state.", "r²SCAN can give a metal moments that are too large, or that the real one lacks, and can choose the wrong order."], "caution": "Some of these results are doubtful; see the notes after them.", "structure": {"cell": {"a": 3.283, "c": 11.263}, "sites": [["Sc", "2d", "1/3", "2/3", 0.1095], ["Sc", "2d", "1/3", "2/3", 0.3867], ["C", "1a", 0, 0, 0]], "relaxed_in": "r²SCAN", "starting_structure": "a calculated one from the Alexandria database", "slab": {"atoms": 20, "thickness_A": 11.0, "surface_cell": {"a": 3.28, "b": 11.73, "gamma": 82.0}}}, "values": {"surface_energy_J_per_m2": 1.49, "work_function_eV": 2.87, "tensile_surface_stress_averaged_over_directions_N_per_m": 1.5, "outer_atoms_move_out_from_slab_middle_A": {"Sc": -0.23}, "moment_within_spheres_of_topmost_atoms_μB": {"Sc": 0.02}, "their_moment_within_spheres_in_the_crystal_μB": {"Sc": 0.01}}, "ground_state": {"method": "r²SCAN", "program": "dft", "energy_above_hull_meV_per_atom": 86, "magnetic_order": "ferromagnetic", "kind_of_order_is_decided_in_this_method": false}, "notes_on_the_results": {"notes": ["Relaxed in a learned potential, the crystal itself gains a little by distorting, which may have lowered this surface energy by up to 0.11 J/m².", "The remaining notes are on the crystal's structure and ground state.", "The magnetic order is undecided, since the lowest states are too close to rank with confidence."]}, "run_times": {"this_property": ["The learned potential PET-OMat, first guess at the structure, which DFT may not use (5 atoms): 10 s on 4 vCPUs (AMD EPYC).", "The learned potential PET-OMat, screening and relaxations of candidate slabs, 4 runs (at most 96 atoms): from 46 s (1 face) to 3.1 min (14 faces) on 16 vCPUs (AMD EPYC), summing to 5.9 min.", "r²SCAN relaxation in a fixed cell, 4 runs (spin-polarised, cell with vacuum): from 2.1 min (25 atoms, 33 k-points, 5 steps) to 6.4 min (50 atoms, 18 k-points, 6 steps) on 16 vCPUs, summing to 14 min.", "r²SCAN single point, 8 runs (spin-polarised): from 52 s (5 atoms, 1,955 k-points) to 6.7 min (50 atoms, 45 k-points, cell with vacuum) on 16 vCPUs, summing to 20 min.", "Together these used 11 vCPU-hours.", "These runs were for 4 cuts of its faces together."]}}